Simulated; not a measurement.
{"series": "Core levels after adsorption of SiMe3(NC4H8) on Ru(0001)", "what_changes": "how the surface is ended", "about": "These values are gathered from the members' own records, and the series may have further members that aren't given here. A pair of members is compared in the methods that have both. The methods disagree on it if two put it in opposite orders, each by more than any stated margin, and it's otherwise too close to tell if one is within that margin. Signs are counted likewise. A percentage is null where the mean size is within the margin. Agreement between methods doesn't show that they're right.", "quantities": [{"quantity": "Si 2p3/2 binding energy from the Fermi level, in eV", "methods_and_checks": ["Plane-wave PAW DFT in VASP 6.6.1, as the difference of total energies with and without a core hole, corrected on a surface for the hole's periodic images. Each functional takes the same structure, which r²SCAN+rVV10 in our DFT code relaxed, mostly from a learned potential's proposal. Each element's binding energies are tied to one measured line, so the functionals' agreement on their size shows little, and it's their changes between members that test them. The runs have a frozen core, and on our test molecules r²SCAN's 2p shifts of Al, Si, P and S were on average 6 to 7% larger than all-electron PySCF's, by up to 0.6 eV, and some metals' were off by as large a share or more. A small shift whose initial- and final-state parts nearly cancel can be off by a larger one. A member with unlike atoms of an element gives the sort that its note names. Unless the quantity names an element, that atom can be of another element from one member to the next, as the one that binds comes first. Outside metals each face has its own zero, its vacuum level, so a change of binding energy between faces includes that of their potentials, and spectra wouldn't show it as it stands. Members can differ in their site and coverage, and their own records have the known errors."], "members": [{"member": "bare Ru(0001)", "note": "2p3/2 of Si in SiMe3(NC4H8), bonded to N and 3 C; its own record has a doubt; its sort is unchecked against measurements. With a hole in every cell the work function is under 2 eV, so the species probably draws too many electrons.", "r²SCAN": 101.11, "RPBE": 101.05, "PBEsol": 100.96}, {"member": "Ru(0001), with a full layer of H in fcc hollows", "note": "2p3/2 of Si in SiMe3(NC4H8) (which has no bond to the surface), bonded to N and 3 C; its own record has a doubt; its sort is unchecked against measurements. With a hole in every cell the work function is under 2 eV, so the species probably draws too many electrons.", "r²SCAN": 100.11, "RPBE": 100.15, "PBEsol": 100.1}, {"member": "Ru(0001), with a quarter layer of O in hcp hollows (2×2)", "note": "2p3/2 of Si in SiMe3(NC4H8), bonded to N and 3 C; its own record has a doubt; its sort is unchecked against measurements. With a hole in every cell the work function is under 2 eV, so the species probably draws too many electrons.", "r²SCAN": 100.52, "RPBE": 100.55, "PBEsol": 100.46}], "agreement": {"margin": 0.1, "all methods": {"on_each_member's_sign": {"agree": 3, "disagree": 0}, "on_each_pair's_order": {"agree": 3, "disagree": 0}}, "RPBE against r²SCAN": {"on_each_member's_sign": {"agree": 3, "disagree": 0}, "on_each_pair's_order": {"agree": 3, "disagree": 0}, "mean_difference": 0.00333, "mean_absolute_difference_as_percent_of_the_mean_size": 0.0, "mean_absolute_difference_in_changes_between_members_as_percent_of_their_mean_size": 10.0}, "PBEsol against r²SCAN": {"on_each_member's_sign": {"agree": 3, "disagree": 0}, "on_each_pair's_order": {"agree": 3, "disagree": 0}, "mean_difference": -0.0733, "mean_absolute_difference_as_percent_of_the_mean_size": 0.1, "mean_absolute_difference_in_changes_between_members_as_percent_of_their_mean_size": 14.0}}}, {"quantity": "shift from free SiMe3(NC4H8)'s Si bonded to N and 3 C, in eV", "methods_and_checks": ["Plane-wave PAW DFT in VASP 6.6.1, as the difference of total energies with and without a core hole, corrected on a surface for the hole's periodic images. Each functional takes the same structure, which r²SCAN+rVV10 in our DFT code relaxed, mostly from a learned potential's proposal. Each element's binding energies are tied to one measured line, so the functionals' agreement on their size shows little, and it's their changes between members that test them. The runs have a frozen core, and on our test molecules r²SCAN's 2p shifts of Al, Si, P and S were on average 6 to 7% larger than all-electron PySCF's, by up to 0.6 eV, and some metals' were off by as large a share or more. A small shift whose initial- and final-state parts nearly cancel can be off by a larger one. A member with unlike atoms of an element gives the sort that its note names. Unless the quantity names an element, that atom can be of another element from one member to the next, as the one that binds comes first. Outside metals each face has its own zero, its vacuum level, so a change of binding energy between faces includes that of their potentials, and spectra wouldn't show it as it stands. Members can differ in their site and coverage, and their own records have the known errors."], "members": [{"member": "bare Ru(0001)", "note": "2p3/2 of Si in SiMe3(NC4H8), bonded to N and 3 C; counted from free SiMe3(NC4H8)'s Si bonded to N and 3 C; its own record has a doubt; its sort is unchecked against measurements. With a hole in every cell the work function is under 2 eV, so the species probably draws too many electrons.", "r²SCAN": 0.46, "RPBE": 0.29, "PBEsol": 0.43}, {"member": "Ru(0001), with a full layer of H in fcc hollows", "note": "2p3/2 of Si in SiMe3(NC4H8) (which has no bond to the surface), bonded to N and 3 C; counted from free SiMe3(NC4H8)'s Si bonded to N and 3 C; its own record has a doubt; its sort is unchecked against measurements. With a hole in every cell the work function is under 2 eV, so the species probably draws too many electrons.", "r²SCAN": -0.59, "RPBE": -0.63, "PBEsol": -0.58}, {"member": "Ru(0001), with a quarter layer of O in hcp hollows (2×2)", "note": "2p3/2 of Si in SiMe3(NC4H8), bonded to N and 3 C; counted from free SiMe3(NC4H8)'s Si bonded to N and 3 C; its own record has a doubt; its sort is unchecked against measurements. With a hole in every cell the work function is under 2 eV, so the species probably draws too many electrons.", "r²SCAN": 0.03, "RPBE": -0.06, "PBEsol": 0.06}], "agreement": {"margin": 0.1, "all methods": {"on_each_member's_sign": {"agree": 2, "disagree": 0, "too_close_to_tell": 1}, "on_each_pair's_order": {"agree": 3, "disagree": 0}}, "RPBE against r²SCAN": {"on_each_member's_sign": {"agree": 2, "disagree": 0, "too_close_to_tell": 1}, "on_each_pair's_order": {"agree": 3, "disagree": 0}, "mean_difference": -0.1, "mean_absolute_difference_as_percent_of_the_mean_size": 27.8, "mean_absolute_difference_in_changes_between_members_as_percent_of_their_mean_size": 12.4}, "PBEsol against r²SCAN": {"on_each_member's_sign": {"agree": 2, "disagree": 0, "too_close_to_tell": 1}, "on_each_pair's_order": {"agree": 3, "disagree": 0}, "mean_difference": 0.00333, "mean_absolute_difference_as_percent_of_the_mean_size": 6.5, "mean_absolute_difference_in_changes_between_members_as_percent_of_their_mean_size": 5.7}}}, {"quantity": "N 1s binding energy from the Fermi level, in eV", "methods_and_checks": ["Plane-wave PAW DFT in VASP 6.6.1, as the difference of total energies with and without a core hole, corrected on a surface for the hole's periodic images. Each functional takes the same structure, which r²SCAN+rVV10 in our DFT code relaxed, mostly from a learned potential's proposal. Each element's binding energies are tied to one measured line, so the functionals' agreement on their size shows little, and it's their changes between members that test them. The runs have a frozen core, and on our test molecules r²SCAN's 2p shifts of Al, Si, P and S were on average 6 to 7% larger than all-electron PySCF's, by up to 0.6 eV, and some metals' were off by as large a share or more. A small shift whose initial- and final-state parts nearly cancel can be off by a larger one. A member with unlike atoms of an element gives the sort that its note names. Unless the quantity names an element, that atom can be of another element from one member to the next, as the one that binds comes first. Outside metals each face has its own zero, its vacuum level, so a change of binding energy between faces includes that of their potentials, and spectra wouldn't show it as it stands. Members can differ in their site and coverage, and their own records have the known errors."], "members": [{"member": "bare Ru(0001)", "note": "1s of N in SiMe3(NC4H8), bonded to 2 C and Si, and to Ru of the surface; its sort is unchecked against measurements", "r²SCAN": 399.06, "RPBE": 399.06, "PBEsol": 399.14}, {"member": "Ru(0001), with a full layer of H in fcc hollows", "note": "1s of N in SiMe3(NC4H8) (which has no bond to the surface), bonded to 2 C and Si; its own record has a doubt; its sort is unchecked against measurements. With a hole in every cell the work function is under 2 eV, so the species probably draws too many electrons.", "r²SCAN": 397.53, "RPBE": 397.61, "PBEsol": 397.69}, {"member": "Ru(0001), with a quarter layer of O in hcp hollows (2×2)", "note": "1s of N in SiMe3(NC4H8), bonded to 2 C and Si; its sort is unchecked against measurements", "r²SCAN": 398.04, "RPBE": 398.09, "PBEsol": 398.16}], "agreement": {"margin": 0.1, "all methods": {"on_each_member's_sign": {"agree": 3, "disagree": 0}, "on_each_pair's_order": {"agree": 3, "disagree": 0}}, "RPBE against r²SCAN": {"on_each_member's_sign": {"agree": 3, "disagree": 0}, "on_each_pair's_order": {"agree": 3, "disagree": 0}, "mean_difference": 0.0433, "mean_absolute_difference_as_percent_of_the_mean_size": 0.0, "mean_absolute_difference_in_changes_between_members_as_percent_of_their_mean_size": 5.2}, "PBEsol against r²SCAN": {"on_each_member's_sign": {"agree": 3, "disagree": 0}, "on_each_pair's_order": {"agree": 3, "disagree": 0}, "mean_difference": 0.12, "mean_absolute_difference_as_percent_of_the_mean_size": 0.0, "mean_absolute_difference_in_changes_between_members_as_percent_of_their_mean_size": 5.2}}}, {"quantity": "shift from free SiMe3(NC4H8)'s N bonded to 2 C and Si, in eV", "methods_and_checks": ["Plane-wave PAW DFT in VASP 6.6.1, as the difference of total energies with and without a core hole, corrected on a surface for the hole's periodic images. Each functional takes the same structure, which r²SCAN+rVV10 in our DFT code relaxed, mostly from a learned potential's proposal. Each element's binding energies are tied to one measured line, so the functionals' agreement on their size shows little, and it's their changes between members that test them. The runs have a frozen core, and on our test molecules r²SCAN's 2p shifts of Al, Si, P and S were on average 6 to 7% larger than all-electron PySCF's, by up to 0.6 eV, and some metals' were off by as large a share or more. A small shift whose initial- and final-state parts nearly cancel can be off by a larger one. A member with unlike atoms of an element gives the sort that its note names. Unless the quantity names an element, that atom can be of another element from one member to the next, as the one that binds comes first. Outside metals each face has its own zero, its vacuum level, so a change of binding energy between faces includes that of their potentials, and spectra wouldn't show it as it stands. Members can differ in their site and coverage, and their own records have the known errors."], "members": [{"member": "bare Ru(0001)", "note": "1s of N in SiMe3(NC4H8), bonded to 2 C and Si, and to Ru of the surface; counted from free SiMe3(NC4H8)'s N bonded to 2 C and Si; its sort is unchecked against measurements", "r²SCAN": 0.78, "RPBE": 0.63, "PBEsol": 0.81}, {"member": "Ru(0001), with a full layer of H in fcc hollows", "note": "1s of N in SiMe3(NC4H8) (which has no bond to the surface), bonded to 2 C and Si; counted from free SiMe3(NC4H8)'s N bonded to 2 C and Si; its own record has a doubt; its sort is unchecked against measurements. With a hole in every cell the work function is under 2 eV, so the species probably draws too many electrons.", "r²SCAN": -0.81, "RPBE": -0.85, "PBEsol": -0.78}, {"member": "Ru(0001), with a quarter layer of O in hcp hollows (2×2)", "note": "1s of N in SiMe3(NC4H8), bonded to 2 C and Si; counted from free SiMe3(NC4H8)'s N bonded to 2 C and Si; its sort is unchecked against measurements", "r²SCAN": -0.08, "RPBE": -0.19, "PBEsol": -0.04}], "agreement": {"margin": 0.1, "all methods": {"on_each_member's_sign": {"agree": 2, "disagree": 0, "too_close_to_tell": 1}, "on_each_pair's_order": {"agree": 3, "disagree": 0}}, "RPBE against r²SCAN": {"on_each_member's_sign": {"agree": 2, "disagree": 0, "too_close_to_tell": 1}, "on_each_pair's_order": {"agree": 3, "disagree": 0}, "mean_difference": -0.1, "mean_absolute_difference_as_percent_of_the_mean_size": 18.0, "mean_absolute_difference_in_changes_between_members_as_percent_of_their_mean_size": 6.9}, "PBEsol against r²SCAN": {"on_each_member's_sign": {"agree": 2, "disagree": 0, "too_close_to_tell": 1}, "on_each_pair's_order": {"agree": 3, "disagree": 0}, "mean_difference": 0.0333, "mean_absolute_difference_as_percent_of_the_mean_size": 6.0, "mean_absolute_difference_in_changes_between_members_as_percent_of_their_mean_size": 0.6}}}, {"quantity": "C 1s binding energy from the Fermi level, in eV", "methods_and_checks": ["Plane-wave PAW DFT in VASP 6.6.1, as the difference of total energies with and without a core hole, corrected on a surface for the hole's periodic images. Each functional takes the same structure, which r²SCAN+rVV10 in our DFT code relaxed, mostly from a learned potential's proposal. Each element's binding energies are tied to one measured line, so the functionals' agreement on their size shows little, and it's their changes between members that test them. The runs have a frozen core, and on our test molecules r²SCAN's 2p shifts of Al, Si, P and S were on average 6 to 7% larger than all-electron PySCF's, by up to 0.6 eV, and some metals' were off by as large a share or more. A small shift whose initial- and final-state parts nearly cancel can be off by a larger one. A member with unlike atoms of an element gives the sort that its note names. Unless the quantity names an element, that atom can be of another element from one member to the next, as the one that binds comes first. Outside metals each face has its own zero, its vacuum level, so a change of binding energy between faces includes that of their potentials, and spectra wouldn't show it as it stands. Members can differ in their site and coverage, and their own records have the known errors."], "members": [{"member": "bare Ru(0001)", "note": "1s of C in SiMe3(NC4H8), bonded to 2 H, N and C; its sort is unchecked against measurements", "r²SCAN": 285.59, "RPBE": 285.53, "PBEsol": 285.49}, {"member": "Ru(0001), with a full layer of H in fcc hollows", "note": "1s of C in SiMe3(NC4H8) (which has no bond to the surface), bonded to 2 H, N and C; its own record has a doubt; its sort is unchecked against measurements. With a hole in every cell the work function is under 2 eV, so the species probably draws too many electrons.", "r²SCAN": 284.98, "RPBE": 285.03, "PBEsol": 285.0}, {"member": "Ru(0001), with a quarter layer of O in hcp hollows (2×2)", "note": "1s of C in SiMe3(NC4H8), bonded to 2 H, N and C; the mean of 1 at 285.46 and 1 at 285.12 in r²SCAN; its own record has a doubt; its sort is unchecked against measurements. With a hole in every cell the work function is under 2 eV, so the species probably draws too many electrons.", "r²SCAN": 285.29, "RPBE": 285.3, "PBEsol": 285.26}], "agreement": {"margin": 0.1, "all methods": {"on_each_member's_sign": {"agree": 3, "disagree": 0}, "on_each_pair's_order": {"agree": 3, "disagree": 0}}, "RPBE against r²SCAN": {"on_each_member's_sign": {"agree": 3, "disagree": 0}, "on_each_pair's_order": {"agree": 3, "disagree": 0}, "mean_difference": 0.0, "mean_absolute_difference_as_percent_of_the_mean_size": 0.0, "mean_absolute_difference_in_changes_between_members_as_percent_of_their_mean_size": 18.0}, "PBEsol against r²SCAN": {"on_each_member's_sign": {"agree": 3, "disagree": 0}, "on_each_pair's_order": {"agree": 3, "disagree": 0}, "mean_difference": -0.0367, "mean_absolute_difference_as_percent_of_the_mean_size": 0.0, "mean_absolute_difference_in_changes_between_members_as_percent_of_their_mean_size": 19.7}}}, {"quantity": "shift from free SiMe3(NC4H8)'s C bonded to 2 H, N and C, in eV", "methods_and_checks": ["Plane-wave PAW DFT in VASP 6.6.1, as the difference of total energies with and without a core hole, corrected on a surface for the hole's periodic images. Each functional takes the same structure, which r²SCAN+rVV10 in our DFT code relaxed, mostly from a learned potential's proposal. Each element's binding energies are tied to one measured line, so the functionals' agreement on their size shows little, and it's their changes between members that test them. The runs have a frozen core, and on our test molecules r²SCAN's 2p shifts of Al, Si, P and S were on average 6 to 7% larger than all-electron PySCF's, by up to 0.6 eV, and some metals' were off by as large a share or more. A small shift whose initial- and final-state parts nearly cancel can be off by a larger one. A member with unlike atoms of an element gives the sort that its note names. Unless the quantity names an element, that atom can be of another element from one member to the next, as the one that binds comes first. Outside metals each face has its own zero, its vacuum level, so a change of binding energy between faces includes that of their potentials, and spectra wouldn't show it as it stands. Members can differ in their site and coverage, and their own records have the known errors."], "members": [{"member": "bare Ru(0001)", "note": "1s of C in SiMe3(NC4H8), bonded to 2 H, N and C; counted from free SiMe3(NC4H8)'s C bonded to 2 H, N and C; its sort is unchecked against measurements", "r²SCAN": -0.38, "RPBE": -0.54, "PBEsol": -0.38}, {"member": "Ru(0001), with a full layer of H in fcc hollows", "note": "1s of C in SiMe3(NC4H8) (which has no bond to the surface), bonded to 2 H, N and C; counted from free SiMe3(NC4H8)'s C bonded to 2 H, N and C; its own record has a doubt; its sort is unchecked against measurements. With a hole in every cell the work function is under 2 eV, so the species probably draws too many electrons.", "r²SCAN": -1.03, "RPBE": -1.08, "PBEsol": -1.02}, {"member": "Ru(0001), with a quarter layer of O in hcp hollows (2×2)", "note": "1s of C in SiMe3(NC4H8), bonded to 2 H, N and C; the mean of 1 at -0.34 and 1 at -0.70 in r²SCAN; counted from free SiMe3(NC4H8)'s C bonded to 2 H, N and C; its own record has a doubt; its sort is unchecked against measurements. With a hole in every cell the work function is under 2 eV, so the species probably draws too many electrons.", "r²SCAN": -0.52, "RPBE": -0.63, "PBEsol": -0.48}], "agreement": {"margin": 0.1, "all methods": {"on_each_member's_sign": {"agree": 3, "disagree": 0}, "on_each_pair's_order": {"agree": 2, "disagree": 0, "too_close_to_tell": 1}}, "RPBE against r²SCAN": {"on_each_member's_sign": {"agree": 3, "disagree": 0}, "on_each_pair's_order": {"agree": 2, "disagree": 0, "too_close_to_tell": 1}, "mean_difference": -0.107, "mean_absolute_difference_as_percent_of_the_mean_size": 16.6, "mean_absolute_difference_in_changes_between_members_as_percent_of_their_mean_size": 16.9}, "PBEsol against r²SCAN": {"on_each_member's_sign": {"agree": 3, "disagree": 0}, "on_each_pair's_order": {"agree": 2, "disagree": 0, "too_close_to_tell": 1}, "mean_difference": 0.0167, "mean_absolute_difference_as_percent_of_the_mean_size": 2.6, "mean_absolute_difference_in_changes_between_members_as_percent_of_their_mean_size": 6.2}}}, {"quantity": "shift from free SiMe3(NC4H8)'s C bonded to 3 H and Si, in eV", "methods_and_checks": ["Plane-wave PAW DFT in VASP 6.6.1, as the difference of total energies with and without a core hole, corrected on a surface for the hole's periodic images. Each functional takes the same structure, which r²SCAN+rVV10 in our DFT code relaxed, mostly from a learned potential's proposal. Each element's binding energies are tied to one measured line, so the functionals' agreement on their size shows little, and it's their changes between members that test them. The runs have a frozen core, and on our test molecules r²SCAN's 2p shifts of Al, Si, P and S were on average 6 to 7% larger than all-electron PySCF's, by up to 0.6 eV, and some metals' were off by as large a share or more. A small shift whose initial- and final-state parts nearly cancel can be off by a larger one. A member with unlike atoms of an element gives the sort that its note names. Unless the quantity names an element, that atom can be of another element from one member to the next, as the one that binds comes first. Outside metals each face has its own zero, its vacuum level, so a change of binding energy between faces includes that of their potentials, and spectra wouldn't show it as it stands. Members can differ in their site and coverage, and their own records have the known errors."], "members": [{"member": "bare Ru(0001)", "note": "1s of C in SiMe3(NC4H8), bonded to 3 H and Si; counted from free SiMe3(NC4H8)'s C bonded to 3 H and Si; its own record has a doubt; its sort is unchecked against measurements. With a hole in every cell the work function is under 2 eV, so the species probably draws too many electrons.", "r²SCAN": 0.6, "RPBE": 0.36, "PBEsol": 0.53}, {"member": "Ru(0001), with a full layer of H in fcc hollows", "note": "1s of C in SiMe3(NC4H8) (which has no bond to the surface), bonded to 3 H and Si; counted from free SiMe3(NC4H8)'s C bonded to 3 H and Si; its own record has a doubt; its sort is unchecked against measurements. With a hole in every cell the work function is under 2 eV, so the species probably draws too many electrons.", "r²SCAN": -0.82, "RPBE": -0.86, "PBEsol": -0.82}, {"member": "Ru(0001), with a quarter layer of O in hcp hollows (2×2)", "note": "1s of C in SiMe3(NC4H8), bonded to 3 H and Si; counted from free SiMe3(NC4H8)'s C bonded to 3 H and Si; its own record has a doubt; its sort is unchecked against measurements. With a hole in every cell the work function is under 2 eV, so the species probably draws too many electrons.", "r²SCAN": 0.35, "RPBE": 0.2, "PBEsol": 0.34}], "agreement": {"margin": 0.1, "all methods": {"on_each_member's_sign": {"agree": 3, "disagree": 0}, "on_each_pair's_order": {"agree": 3, "disagree": 0}}, "RPBE against r²SCAN": {"on_each_member's_sign": {"agree": 3, "disagree": 0}, "on_each_pair's_order": {"agree": 3, "disagree": 0}, "mean_difference": -0.143, "mean_absolute_difference_as_percent_of_the_mean_size": 24.3, "mean_absolute_difference_in_changes_between_members_as_percent_of_their_mean_size": 14.1}, "PBEsol against r²SCAN": {"on_each_member's_sign": {"agree": 3, "disagree": 0}, "on_each_pair's_order": {"agree": 3, "disagree": 0}, "mean_difference": -0.0267, "mean_absolute_difference_as_percent_of_the_mean_size": 4.5, "mean_absolute_difference_in_changes_between_members_as_percent_of_their_mean_size": 4.9}}}, {"quantity": "shift from free SiMe3(NC4H8)'s C bonded to 2 H and 2 C, in eV", "methods_and_checks": ["Plane-wave PAW DFT in VASP 6.6.1, as the difference of total energies with and without a core hole, corrected on a surface for the hole's periodic images. Each functional takes the same structure, which r²SCAN+rVV10 in our DFT code relaxed, mostly from a learned potential's proposal. Each element's binding energies are tied to one measured line, so the functionals' agreement on their size shows little, and it's their changes between members that test them. The runs have a frozen core, and on our test molecules r²SCAN's 2p shifts of Al, Si, P and S were on average 6 to 7% larger than all-electron PySCF's, by up to 0.6 eV, and some metals' were off by as large a share or more. A small shift whose initial- and final-state parts nearly cancel can be off by a larger one. A member with unlike atoms of an element gives the sort that its note names. Unless the quantity names an element, that atom can be of another element from one member to the next, as the one that binds comes first. Outside metals each face has its own zero, its vacuum level, so a change of binding energy between faces includes that of their potentials, and spectra wouldn't show it as it stands. Members can differ in their site and coverage, and their own records have the known errors."], "members": [{"member": "bare Ru(0001)", "note": "1s of C in SiMe3(NC4H8), bonded to 2 H and 2 C; counted from free SiMe3(NC4H8)'s C bonded to 2 H and 2 C; its own record has a doubt; its sort is unchecked against measurements. With a hole in every cell the work function is under 2 eV, so the species probably draws too many electrons.", "r²SCAN": 0.0, "RPBE": -0.16, "PBEsol": -0.03}, {"member": "Ru(0001), with a full layer of H in fcc hollows", "note": "1s of C in SiMe3(NC4H8) (which has no bond to the surface), bonded to 2 H and 2 C; counted from free SiMe3(NC4H8)'s C bonded to 2 H and 2 C; its sort is unchecked against measurements", "r²SCAN": -1.1, "RPBE": -1.14, "PBEsol": -1.09}, {"member": "Ru(0001), with a quarter layer of O in hcp hollows (2×2)", "note": "1s of C in SiMe3(NC4H8), bonded to 2 H and 2 C; counted from free SiMe3(NC4H8)'s C bonded to 2 H and 2 C; its sort is unchecked against measurements", "r²SCAN": -0.61, "RPBE": -0.68, "PBEsol": -0.58}], "agreement": {"margin": 0.1, "all methods": {"on_each_member's_sign": {"agree": 2, "disagree": 0, "too_close_to_tell": 1}, "on_each_pair's_order": {"agree": 3, "disagree": 0}}, "RPBE against r²SCAN": {"on_each_member's_sign": {"agree": 2, "disagree": 0, "too_close_to_tell": 1}, "on_each_pair's_order": {"agree": 3, "disagree": 0}, "mean_difference": -0.09, "mean_absolute_difference_as_percent_of_the_mean_size": 15.8, "mean_absolute_difference_in_changes_between_members_as_percent_of_their_mean_size": 10.9}, "PBEsol against r²SCAN": {"on_each_member's_sign": {"agree": 2, "disagree": 0, "too_close_to_tell": 1}, "on_each_pair's_order": {"agree": 3, "disagree": 0}, "mean_difference": 0.00333, "mean_absolute_difference_as_percent_of_the_mean_size": 4.1, "mean_absolute_difference_in_changes_between_members_as_percent_of_their_mean_size": 5.5}}}, {"quantity": "shift from the substrate's own line, of a surface atom that the species has changed, in eV", "methods_and_checks": ["Plane-wave PAW DFT in VASP 6.6.1, as the difference of total energies with and without a core hole, corrected on a surface for the hole's periodic images. Each functional takes the same structure, which r²SCAN+rVV10 in our DFT code relaxed, mostly from a learned potential's proposal. Each element's binding energies are tied to one measured line, so the functionals' agreement on their size shows little, and it's their changes between members that test them. The runs have a frozen core, and on our test molecules r²SCAN's 2p shifts of Al, Si, P and S were on average 6 to 7% larger than all-electron PySCF's, by up to 0.6 eV, and some metals' were off by as large a share or more. A small shift whose initial- and final-state parts nearly cancel can be off by a larger one. A member with unlike atoms of an element gives the sort that its note names. Unless the quantity names an element, that atom can be of another element from one member to the next, as the one that binds comes first. Outside metals each face has its own zero, its vacuum level, so a change of binding energy between faces includes that of their potentials, and spectra wouldn't show it as it stands. Members can differ in their site and coverage, and their own records have the known errors."], "members": [{"member": "bare Ru(0001)", "note": "3d5/2 of surface Ru bonded to 9 Ru, and to N of the species; its sort is unchecked against measurements", "r²SCAN": -0.25, "RPBE": -0.25, "PBEsol": -0.21}, {"member": "Ru(0001), with a quarter layer of O in hcp hollows (2×2)", "note": "3d5/2 of surface Ru bonded to H and 9 Ru; its sort is unchecked against measurements", "r²SCAN": -0.44, "RPBE": -0.42, "PBEsol": -0.39}], "agreement": {"margin": 0.1, "all methods": {"on_each_member's_sign": {"agree": 2, "disagree": 0}, "on_each_pair's_order": {"agree": 1, "disagree": 0}}, "RPBE against r²SCAN": {"on_each_member's_sign": {"agree": 2, "disagree": 0}, "on_each_pair's_order": {"agree": 1, "disagree": 0}, "mean_difference": 0.01, "mean_absolute_difference_as_percent_of_the_mean_size": 2.9, "mean_absolute_difference_in_changes_between_members_as_percent_of_their_mean_size": 10.5}, "PBEsol against r²SCAN": {"on_each_member's_sign": {"agree": 2, "disagree": 0}, "on_each_pair's_order": {"agree": 1, "disagree": 0}, "mean_difference": 0.045, "mean_absolute_difference_as_percent_of_the_mean_size": 13.0, "mean_absolute_difference_in_changes_between_members_as_percent_of_their_mean_size": 5.3}}}]}